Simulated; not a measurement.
{"formula": "Cd2GeSiAs4", "space_group": "I-4", "property": "point defect", "of": {"defect": "Ge vacancy"}, "method": {"name": "HSE06 supercell at one k-point, with the atoms held where r²SCAN+rVV10 left them after a search in PBEsol, and corrected for its size", "program": "VASP 6.6.1, with our DFT code for the band gap and the permittivities, our DFT code for the step to the valence-band top, and pydefect 0.10.1 for the correction", "known_error": "This sort of defect wasn't checked systematically, but donors' levels deeper than 0.1 eV were 0.3 eV from measured ones on average, and anion vacancies' 0.5 eV. Any check of this hybrid's levels against measurement, here or in the notes, used r²SCAN's step from the supercell's highest filled level to the valence-band top. None was repeated with the hybrid's own step, which is used here. That step is calculated in our DFT code, and is taken to be the same in VASP."}, "notes": ["Charges from +2 to −4 were calculated, in a supercell of 48 atoms whose images lie 10.9 Å apart. There, at one mean-value k-point, away from Γ, VASP relaxed 44 defect structures with PBEsol, and then, with r²SCAN+rVV10, the best at each charge that the defect held. A relaxation stops, often at its first step in the second functional, once it is predicted to gain under 4 meV more in the first or 8 meV in the second, and that gain is counted. One that runs out of steps may have up to 50 meV left. The size correction (after Kumagai and Oba) uses a static permittivity of 14.9 to 15.0 by axis."], "caution": "Some of these results are doubtful; see the notes after them.", "values": {"host_band_gap_eV": 1.01, "stable_charges": [2, 0], "further_charges_may_be_stable": true, "transition_levels": [{"charges": "+2/0", "above_valence_band_eV": 0.25, "below_conduction_band_eV": 0.76}]}, "structure": {"cell": {"a": 5.927, "c": 11.061}, "sites": [["Cd", "2a", 0, 0, 0], ["Cd", "2c", 0, 0.5, 0.25], ["Ge", "2b", 0, 0, 0.5], ["Si", "2d", 0, 0.5, 0.75], ["As", "8g", 0.2158, 0.2557, 0.6278]], "relaxed_in": "r²SCAN+rVV10", "starting_structure": "a calculated one from the Open Quantum Materials Database"}, "ground_state": {"method": "r²SCAN+rVV10", "program": "our DFT code", "energy_above_hull_meV_per_atom": 0, "magnetic_order": "none"}, "notes_on_the_results": {"notes": ["VASP then ran HSE06 on seven of the defect's structures and on the perfect cell, with the atoms held. Those are the states that were stable in r²SCAN or might become so, and the hybrid hasn't tested any other charge. The valence-band top is the perfect cell's highest level, moved by HSE06's own step from its k-point to the true top, and the gap of 1.0 eV is HSE06's by our DFT code. The step from the perfect cell's highest filled level to the valence-band top is 0.45 eV, by two HSE06 runs in our DFT code on r²SCAN+rVV10's structures: the perfect supercell at its one k-point, and the crystal's own cell on a k-mesh. Having only one k-point shifts that level, usually downwards through the exact exchange, and counting the step from it cancels that error.", "A hybrid can put a charge's structures and spins in another order than r²SCAN+rVV10 does, and tends to favour bonds between anions. So any other one that r²SCAN+rVV10 had relaxed was to be repeated too, if by r²SCAN+rVV10's differences of energy it would come within 0.2 eV of being stable in HSE06, or within 0.8 eV where it has more such bonds than r²SCAN+rVV10's choice. That added one run, at a charge of −2. For the charge of −2, a state with two more such bonds and no unpaired electron lies 0.14 eV below the first one that HSE06 ran, and takes its place. r²SCAN+rVV10 had put it about as low as its own choice.", "As the Fermi level rises through the gap, the defect's charge goes from +2 to 0. (+2/0) lies 0.25 eV above the valence-band top and 0.76 eV below the conduction-band bottom. It takes more than one electron at once, but there the charge +1 lies 0.03 eV higher, so near that a negative U isn't shown. No negative state was found to be stable in the gap (though the crossing (0/−2) lies only 0.06 eV inside the conduction band).", "Counting from the valence-band top, the study from r²SCAN+rVV10's energies, in the same gap, has (+2/0) at 0.13 eV; (0/−3) at 0.92 eV.", "At a charge of 0, one As atom nearby moves 2.3 Å, into the empty site, and then has 3 As at 2.45 to 2.50 Å. At a charge of +2, one As atom nearby moves 2.1 Å, into the empty site, and then has 3 As at 2.47 Å.", "At a charge of −2 or above, the vacancy's holes can bond the anions around it in many ways. So further starting structures brought those anions together, or moved one towards the empty site. The most promising new structures, if any, were also relaxed in r²SCAN+rVV10, and count where it finds them clearly lower. A still lower one isn't ruled out. That near the valence-band top, and at so high a charge, (+2/0) may not lie in the gap at all, given the error of the correction for the cell's size.", "At a charge of 0 and +2 it has in effect become As on Ge's site beside a vacancy of As. No barrier to that change was calculated, so a plain vacancy may persist, with other levels. Only the nearest neighbours are listed, so longer bonds may be left out.", "The closed shell at a charge of −4 didn't come out stable, but may be, since in r²SCAN the size correction and the valence-band top's move to HSE06's come to over two thirds of its level's height.", "The remaining notes are on the crystal's structure and ground state.", "At its size, the gap in r²SCAN+rVV10 is typically 20 to 40% too narrow, by our tests, and can be under half the real one."]}, "run_times": {"this_property": ["Our DFT code, r²SCAN single point, 2 runs (8 atoms): 8 s (4×4×4 k-mesh) and 16 s (200 k-points) on 4 vCPUs (AMD EPYC).", "Our DFT code, r²SCAN single point with band energies, 3 runs (8 atoms): from 13 s (128 k-points, bands at 3 k-points) to 30 s (128 k-points, bands at 97 k-points) on 4 vCPUs (AMD EPYC), summing to 56 s.", "Our DFT code, HSE06 single point with band energies (8 atoms, 75 k-points, bands at 2 k-points): 71 s on 16 vCPUs (AMD EPYC).", "Our DFT code, r²SCAN DFPT Γ-point phonons, permittivity and Born charges with their ground state (8 atoms, 200 k-points, further k-points of its own for the field's response): 2.4 min on 16 vCPUs (AMD EPYC).", "pydefect, finite-size charge corrections, 47 runs: 2 to 4 s each on 4 vCPUs, summing to 1.9 min.", "Our DFT code, HSE06 single point of the perfect supercell for the step to the valence-band top (48 atoms, 1 k-point): 31 s on 16 vCPUs (Intel Xeon).", "Our DFT code, HSE06 single point with band edges for the step to the valence-band top (8 atoms, 125 k-points): 32 s on 16 vCPUs (Intel Xeon).", "Its runs, timed or not, include those on the perfect crystal, and the semilocal search for the defect's structures."]}}